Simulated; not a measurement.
{"formula": "NbNiAuAl", "space_group": "P4mm", "property": "Mössbauer parameters", "of": {"nucleus": "197Au"}, "method": {"name": "r²SCAN", "program": "dft", "known_error": "Those of linear gold(I) were 11 to 38% too small, and those of square-planar gold(III) up to 1.9 mm/s off, most of all where the measured one is near zero."}, "notes": ["Spin–orbit coupling is left out, which can move the gradients at and beside Au. In our tests it moved some heavy elements' by next to nothing, and Bi's in Bi₂Se₃ by over half.", "The line was fitted to shifts from −1.47 to +2.45 mm/s, so one outside that range may be further off."], "structure": {"cell": {"a": 2.897, "c": 7.027}, "sites": [["Nb", "1a", 0, 0, 0], ["Ni", "1b", 0.5, 0.5, 0.2511], ["Au", "1b", 0.5, 0.5, 0.6956], ["Al", "1a", 0, 0, 0.4375]], "relaxed_in": "r²SCAN", "starting_structure": "a calculated one from the Alexandria database"}, "values": {"sites": {"Au": {"isomer_shift_mm_per_s": null, "quadrupole_splitting_mm_per_s": -0.73, "Vzz_1e21_V_per_m2": -6.91, "asymmetry": 0, "Vzz_axis": "along c"}}}, "ground_state": {"method": "r²SCAN", "program": "dft", "energy_above_hull_meV_per_atom": 80, "magnetic_order": "none"}, "notes_on_the_results": {"notes": ["The parameters are for atoms at rest. Velocities are for the γ ray of 77.3 keV. The splitting has the sign of eQVzz, for the ground level's tabulated quadrupole moment Q of +547 mb (Stone, IAEA, INDC(NDS)-0833, 2021).", "At Au the isomer shift comes out as +3.37 mm/s.", "By Löwdin's projections in the DFT code, Au's d orbitals hold 9.57 electrons, and dxy + dx²−y² − (dxz + dyz)/2 − dz² is +0.04, with z along the axis of Vzz. These counts move charge from anions to cations, so they compare only between sites with like neighbours, and to about 0.03 electron. A positive imbalance makes Vzz more positive, but uneven p orbitals, which aren't counted, often outweigh it.", "The isomer shift is against a source in Pt, from the density at the nucleus by a straight line that is fitted to the measured shifts of 12 sites. It misses those by nearly a fifth of their range, so the shift isn't given as a value."]}, "run_times": {"this_property": ["r²SCAN single point with electric field gradients (4 atoms, 17,248 k-points): 93 s on 4 vCPUs (Intel Xeon).", "r²SCAN single point with electric field gradients on a coarser k-mesh as a check (4 atoms, 6,272 k-points): 1.9 min on 4 vCPUs (Intel Xeon).", "r²SCAN single point (4 atoms, 3,468 k-points): 17 s on 4 vCPUs (AMD EPYC).", "Together these used 15 vCPU-minutes."]}}